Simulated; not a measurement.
{"formula": "MnC6O6N2H6S2F6", "space_group": "P-1", "property": "Bader charges", "method": {"name": "r²SCAN+U+rVV10 (U = 1.7 eV on Mn), with Bader's analysis of the density", "program": "our DFT code", "known_error": "In our tests on over 100 crystals, our DFT code's and VASP's mean charges of an element differed by 0.01 e in the median, and by about 0.3 e at most, in perchlorates, where our DFT code's match a calculation with all the electrons."}, "notes": ["Sites are numbered by element in the order of the structure's list, and are given only where an element's atoms differ by 0.05 e or more.", "A Bader charge is not an oxidation state: in a salt it's usually smaller, and in an alloy it also counts how the atoms share the space.", "Our own script averages the atoms' charges, and gives any maximum of the density on a bond between two like atoms of a non-metal or metalloid to those atoms.", "The remaining notes are on the crystal's structure and ground state.", "In our tests on oxides of divalent Mn or Ni, the gap in r²SCAN with a U was mostly too narrow, by up to 1.8 eV.", "r²SCAN+U+rVV10 can choose the wrong magnetic order, or give one to a crystal that really has none."], "caution": "The crystal's structure or ground state is in some doubt; see the notes after the results.", "values": {"mean_charges_e": {"Mn": 1.65, "C": 0.98, "O": -1.4, "N": -1.42, "H": 0.12, "S": 3.48, "F": -0.67}, "charges_of_unlike_sites_e": {"C1": 1.01, "C2": 0.09, "C3": 1.85}, "mean_basin_volumes_Å3": {"Mn": 10.0, "C": 7.4, "O": 16.8, "N": 19.7, "H": 6.0, "S": 4.9, "F": 15.5}}, "structure": {"cell": {"a": 5.145, "b": 8.052, "c": 8.823, "alpha": 77.67, "beta": 75.42, "gamma": 75.4}, "sites": [["Mn", "1a", 0, 0, 0], ["C", "2i", 0.0794, 0.2991, 0.1617], ["C", "2i", 0.2306, 0.4123, 0.1906], ["C", "2i", 0.4168, 0.7813, 0.4259], ["O", "2i", 0.2153, 0.8246, 0.1738], ["O", "2i", 0.3384, 0.3712, 0.8206], ["O", "2i", 0.3844, 0.0547, 0.8488], ["N", "2i", 0.0358, 0.7924, 0.8665], ["H", "2i", 0.1272, 0.4651, 0.2993], ["H", "2i", 0.2414, 0.5197, 0.0921], ["H", "2i", 0.4376, 0.3401, 0.2001], ["S", "2i", 0.4883, 0.7941, 0.2088], ["F", "2i", 0.2755, 0.932, 0.4694], ["F", "2i", 0.2726, 0.6584, 0.4963], ["F", "2i", 0.3458, 0.2608, 0.5255]], "relaxed_in": "r²SCAN+U+rVV10 (U = 1.7 eV on Mn)", "starting_structure": "a measured one from the Crystallography Open Database"}, "ground_state": {"method": "r²SCAN+U+rVV10", "program": "our DFT code", "energy_above_hull_meV_per_atom": 286, "magnetic_order": "ferromagnetic", "kind_of_order_is_decided_in_this_method": false}, "notes_on_the_results": {"notes": ["The remaining notes are on the crystal's structure and ground state.", "The crystal's relaxation moved far from the starting structure.", "Its volume ends 9% smaller and its cell's c ends 10% shorter than in the measured structure from which it began. The calculation leaves out thermal and zero-point expansion.", "The magnetic order is undecided, since the lowest states are too close to rank with confidence.", "The gap depends on the order: in r²SCAN+U+rVV10 and on the same k-points, another state, with opposed spins and no net moment, has a gap that is 0.16 eV wider."]}, "run_times": {"this_property": ["Our DFT code, r²SCAN+U+rVV10 single point with Bader charges (29 atoms, 120 k-points, spin-polarised): 85 s on 16 vCPUs (AMD EPYC)."]}}